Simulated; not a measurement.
{"material": "amorphous SiO₂/largely crystalline HfO₂ with an oxide layer of Mo, at 3.6×10¹⁴ cations/cm²", "family": "thinner and thicker dipole layers between amorphous silica and largely crystalline hafnia", "design": {"dopant": "Mo", "codopant": null, "share": 50, "cations": 4}, "added_cations_1e14_per_cm2": {"Mo": 3.63}, "method": "Learned potentials made this structure. NEP89 quenched the two films, and PET-MAD relaxed them, and then, with every mass set to 25 u, melted the middle of the stack at 5000 K, held it at 3200 K for 4.5 ps, cooled it to 1400 K in 9 ps and then to 100 K, and relaxed it. r²SCAN at 500 eV (PAW, Γ point, dipole correction) then relaxed it for up to 12 steps, towards 0.12 eV/Å. Atoms tagged 0 stayed where the potentials put them, and those tagged 2 moved as one body. The undoped stacks' and crystalline oxides' values were calculated beforehand in the DFT code, with the same PAW files. A threshold shift is the vacuum step of a blank, which is the same stack with a layer of HfO₂, less this stack's. The blank's layer has as many cations as this one. What HSE06 adds to the blank is taken from a blank with eight. No cell was tested for whether bonds still join the silica to the hafnia.", "check_against_measurements": "At this dose the method failed its check. With La, Al and Y, mean shifts from the blank were 0.165 V off, where predicting no shift gives 0.166, though the three came out in the measured order. From the stack with no layer, which wasn't the check's zero, they were 0.05 V off. The measured values were interpolated or scaled from other doses, and the other elements and quantities are unchecked at this one. No measured shift was compared for Mo.", "limits": "There is no silicon channel, gate metal or fixed charge, and the layer was put at the interface by hand. The potentials have no explicit long-range electrostatics. PET-MAD's energies favour large dipoles more than r²SCAN's do, so it probably exaggerates differences between layers. The slab's free faces can set its gap. The melt's height is fixed by an assumed volume for each oxide, which the added thickness mostly repeats.", "note": "This is one small glass. Its step scatters from glass to glass by 0.6 to 1.2 V, depending on the layer, so only the mean of many is a prediction. A state's shares are as the DFT code divides it among the atoms, and another division would give other shares.", "zero_of_the_shifts": "The blank only adds HfO₂ to HfO₂, which should shift nothing, yet its vacuum step lies 0.21 ± 0.05 V from that of the stack with no layer, for an unknown cause. So the zero of these shifts is unsure by about that much, and those from the blank were mostly more negative than the measured ones. This layer's mean shift is negative from the blank and positive from the stack with no layer, so the calculation doesn't show which way it moves a threshold.", "r2SCAN": {"vacuum_step_hafnia_less_silica_eV": -2.096, "slab_gap_eV": 1.661, "highest_filled_state_shares": {"Si": 0.04, "O": 0.96, "Hf": 0.0, "Mo": 0.0}, "lowest_empty_state_shares": {"Si": 0.0, "O": 0.38, "Hf": 0.04, "Mo": 0.58}, "threshold_shift_V": 0.272, "largest_force_left_eV_per_angstrom": 0.926, "dopants": {"Mo": {"effective_coordination_number": 4.08, "oxygen_bond_angstrom": 1.805, "share_of_its_oxygens_on_Si": 0.21, "share_of_its_oxygens_on_Hf": 0.58}}, "Si_O_Si_bridges": 45, "oxygens_on_one_Si": 7, "O_O_bonds": 0}, "structure_from_the_learned_potentials": {"cell_angstrom": [10.5, 10.5, 29.0], "elements": "Si O Si O O O O O O Si O O Si O O O Si O O O Si O O O Si O O O O O Si O Si Si Si Si Si Si O O O O O Si Si O O O Si O O Si O Si Si O O Si O Si O O O O Si O O O O O Si O O Hf O O O O O O O O Hf Hf O Hf O O Hf O O O O O O O O O Hf Hf Hf Hf Hf Hf Hf O Hf O O O O O Hf Hf Hf Hf O O O Hf O O O Hf O O O Hf O O O O O Hf Hf O O O O Hf O Hf O O O Mo O O O Mo O O O O O O O Mo O Mo", "tags": "0010100110000100011111110000010100001110001101101101011001100100011011102112212211121121212121122212121112211112112122112222112222121221121212211111111111111111", "positions_angstrom": [[4.132, 8.754, 6.1], [2.688, 8.373, 5.399], [8.766, 10.225, 12.975], [7.721, 10.191, 6.462], [8.431, 8.735, 12.45], [3.812, 10.216, 6.708], [1.936, 1.716, 6.219], [3.856, 2.918, 10.348], [3.341, 0.309, 10.811], [5.612, 3.394, 6.812], [0.353, 2.418, 8.309], [10.269, 0.332, 6.815], [8.254, 7.881, 8.636], [9.469, 2.579, 10.533], [8.756, 3.938, 8.071], [3.432, 5.638, 8.519], [9.342, 2.672, 8.902], [1.416, 1.888, 10.762], [1.827, 7.504, 12.216], [6.394, 2.206, 10.702], [3.392, 7.73, 11.744], [5.731, 4.728, 10.725], [6.345, 10.004, 10.681], [1.256, 6.282, 9.982], [0.407, 1.832, 6.77], [3.043, 1.366, 8.488], [9.001, 9.326, 8.619], [4.945, 4.82, 6.389], [0.233, 7.231, 5.72], [9.75, 6.616, 11.842], [9.237, 6.753, 6.159], [4.333, 6.485, 12.071], [8.638, 3.799, 6.444], [2.546, 6.866, 9.144], [3.883, 5.871, 6.964], [1.753, 7.31, 6.246], [0.809, 6.451, 11.524], [6.427, 0.799, 11.556], [3.35, 7.864, 10.117], [9.83, 2.774, 5.943], [2.514, 5.866, 6.068], [5.71, 3.415, 8.417], [0.098, 2.599, 12.975], [7.988, 10.152, 16.041], [7.04, 8.724, 6.243], [7.68, 0.85, 12.625], [6.905, 8.835, 16.176], [8.46, 1.379, 8.424], [5.424, 3.302, 10.027], [10.092, 0.298, 12.137], [4.424, 7.41, 6.989], [8.264, 7.317, 11.696], [5.634, 8.903, 5.438], [5.658, 5.546, 12.123], [10.497, 1.769, 11.533], [9.16, 6.843, 7.782], [8.917, 5.226, 5.731], [2.876, 1.658, 10.06], [8.008, 7.381, 10.112], [3.354, 1.25, 6.92], [6.888, 8.104, 7.764], [7.032, 6.425, 12.248], [7.098, 3.296, 6.147], [4.581, 2.198, 6.408], [8.854, 0.055, 7.574], [0.574, 6.886, 17.835], [5.163, 0.902, 12.659], [1.863, 7.658, 7.866], [5.402, 4.608, 13.412], [3.913, 9.003, 12.558], [3.827, 0.085, 12.317], [8.114, 7.74, 5.496], [9.265, 1.557, 23.547], [6.968, 1.715, 18.138], [3.359, 3.042, 18.088], [6.456, 1.555, 23.597], [9.266, 5.059, 23.545], [8.208, 8.611, 19.924], [1.526, 3.306, 21.786], [4.021, 8.556, 23.548], [2.947, 4.967, 19.78], [2.782, 0.749, 13.424], [1.714, 8.595, 18.385], [0.06, 10.304, 23.174], [5.774, 3.33, 18.031], [1.709, 1.486, 18.258], [4.016, 1.562, 23.543], [5.041, 6.867, 14.838], [7.893, 1.557, 22.074], [2.916, 1.588, 19.972], [4.057, 6.805, 21.588], [8.208, 6.768, 17.93], [9.272, 8.558, 23.548], [2.797, 3.536, 14.079], [0.227, 8.548, 19.766], [4.013, 5.06, 23.549], [6.455, 5.055, 23.598], [4.051, 3.313, 21.588], [4.56, 4.463, 15.212], [5.31, 6.806, 23.174], [6.929, 8.569, 18.382], [2.645, 5.057, 22.072], [6.999, 5.039, 18.289], [9.629, 6.796, 19.418], [4.328, 6.835, 19.483], [6.776, 3.306, 21.784], [0.063, 6.806, 23.17], [3.034, 4.978, 16.374], [8.148, 1.373, 19.767], [2.108, 1.493, 16.145], [0.583, 10.296, 17.944], [9.302, 3.305, 21.59], [1.811, 5.222, 17.957], [9.751, 3.39, 19.445], [7.893, 5.057, 22.074], [4.384, 10.316, 19.55], [9.305, 10.305, 21.59], [1.206, 5.057, 23.595], [5.44, 8.515, 19.801], [9.618, 10.294, 19.427], [1.206, 1.555, 23.601], [6.462, 8.558, 23.6], [6.779, 10.305, 21.782], [5.306, 3.307, 23.172], [7.362, 1.11, 16.258], [4.219, 10.261, 15.592], [6.781, 6.808, 21.787], [5.313, 10.305, 23.172], [1.529, 10.307, 21.786], [4.056, 10.303, 21.591], [0.239, 5.132, 19.631], [9.306, 6.808, 21.588], [8.314, 3.415, 18.013], [2.648, 8.558, 22.074], [2.642, 1.557, 22.075], [0.188, 1.554, 19.683], [0.802, 3.345, 17.971], [1.532, 6.808, 21.78], [8.192, 5.102, 19.956], [0.056, 3.305, 23.174], [5.414, 4.998, 19.683], [7.898, 8.557, 22.075], [1.213, 8.555, 23.597], [5.775, 6.909, 17.863], [1.242, 5.015, 12.214], [1.142, 3.942, 13.653], [8.572, 9.858, 17.605], [5.376, 1.769, 19.816], [0.378, 4.684, 14.955], [4.368, 3.3, 19.469], [2.941, 8.566, 20.008], [4.73, 2.476, 15.474], [7.83, 6.791, 14.701], [3.057, 10.256, 18.097], [6.35, 5.077, 16.212], [3.031, 7.021, 18.029], [8.842, 10.071, 14.65], [6.514, 6.938, 15.721], [5.993, 10.403, 18.284], [3.497, 1.189, 15.096]]}, "structure_after_r2SCAN": {"cell_angstrom": [10.5, 10.5, 29.0], "elements": "Si O Si O O O O O O Si O O Si O O O Si O O O Si O O O Si O O O O O Si O Si Si Si Si Si Si O O O O O Si Si O O O Si O O Si O Si Si O O Si O Si O O O O Si O O O O O Si O O Hf O O O O O O O O Hf Hf O Hf O O Hf O O O O O O O O O Hf Hf Hf Hf Hf Hf Hf O Hf O O O O O Hf Hf Hf Hf O O O Hf O O O Hf O O O Hf O O O O O Hf Hf O O O O Hf O Hf O O O Mo O O O Mo O O O O O O O Mo O Mo", "tags": "0010100110000100011111110000010100001110001101101101011001100100011011102112212211121121212121122212121112211112112122112222112222121221121212211111111111111111", "positions_angstrom": [[4.132, 8.754, 6.1], [2.688, 8.373, 5.399], [9.055, 10.276, 12.786], [7.721, 10.191, 6.462], [8.552, 8.831, 12.286], [3.812, 10.216, 6.708], [1.936, 1.716, 6.219], [4.012, 2.893, 10.379], [3.418, 0.309, 10.773], [5.612, 3.394, 6.812], [0.353, 2.418, 8.309], [10.269, 0.332, 6.815], [8.254, 7.881, 8.636], [9.544, 2.66, 10.523], [8.756, 3.938, 8.071], [3.432, 5.638, 8.519], [9.342, 2.672, 8.902], [1.56, 2.051, 10.712], [1.917, 7.541, 12.226], [6.58, 2.364, 10.765], [3.487, 7.674, 11.742], [5.84, 4.827, 10.646], [5.825, 10.294, 11.135], [1.29, 6.28, 10.021], [0.407, 1.832, 6.77], [3.043, 1.366, 8.488], [9.001, 9.326, 8.619], [4.945, 4.82, 6.389], [0.233, 7.231, 5.72], [9.838, 6.62, 11.841], [9.237, 6.753, 6.159], [4.329, 6.353, 12.112], [8.638, 3.799, 6.444], [2.546, 6.866, 9.144], [3.883, 5.871, 6.964], [1.753, 7.31, 6.246], [0.91, 6.446, 11.586], [6.517, 1.092, 11.769], [3.424, 7.804, 10.113], [9.83, 2.774, 5.943], [2.514, 5.866, 6.068], [5.71, 3.415, 8.417], [0.268, 2.582, 12.955], [8.727, 10.274, 15.828], [7.04, 8.724, 6.243], [7.889, 0.886, 12.611], [7.672, 8.976, 16.005], [8.46, 1.379, 8.424], [5.527, 3.37, 10.026], [10.271, 0.339, 11.848], [4.424, 7.41, 6.989], [8.378, 7.344, 11.678], [5.634, 8.903, 5.438], [5.77, 5.603, 12.064], [10.651, 1.878, 11.456], [9.16, 6.843, 7.782], [8.917, 5.226, 5.731], [2.993, 1.67, 10.063], [8.04, 7.39, 10.111], [3.354, 1.25, 6.92], [6.888, 8.104, 7.764], [7.096, 6.53, 12.228], [7.098, 3.296, 6.147], [4.581, 2.198, 6.408], [8.854, 0.055, 7.574], [1.426, 6.984, 17.561], [5.256, 1.232, 12.864], [1.863, 7.658, 7.866], [5.734, 4.591, 13.332], [4.171, 8.896, 12.468], [4.308, -0.022, 12.07], [8.114, 7.74, 5.496], [10.21, 1.664, 23.273], [7.84, 1.854, 17.9], [4.224, 3.167, 17.797], [7.401, 1.662, 23.323], [10.211, 5.166, 23.271], [9.134, 8.721, 19.659], [2.471, 3.413, 21.512], [4.966, 8.662, 23.274], [3.87, 5.015, 19.532], [3.151, 0.453, 13.295], [2.606, 8.679, 18.105], [1.005, 10.411, 22.9], [6.611, 3.463, 17.694], [2.605, 1.57, 17.959], [4.961, 1.669, 23.269], [5.859, 7.342, 14.509], [8.838, 1.663, 21.8], [3.87, 1.722, 19.686], [5.002, 6.912, 21.314], [9.081, 6.884, 17.695], [10.217, 8.664, 23.274], [3.126, 3.326, 13.817], [1.151, 8.641, 19.508], [4.958, 5.166, 23.275], [7.4, 5.162, 23.324], [4.996, 3.42, 21.314], [5.328, 4.3, 15.19], [6.255, 6.913, 22.9], [7.818, 8.667, 18.135], [3.59, 5.164, 21.798], [7.892, 5.165, 17.986], [10.525, 6.901, 19.149], [5.226, 6.942, 19.21], [7.721, 3.413, 21.511], [1.008, 6.913, 22.896], [3.74, 5.028, 16.064], [9.08, 1.528, 19.506], [2.844, 1.483, 15.916], [1.466, 10.362, 17.682], [10.247, 3.412, 21.317], [2.628, 5.303, 17.695], [10.632, 3.459, 19.166], [8.838, 5.163, 21.8], [5.283, 10.435, 19.282], [10.25, 10.412, 21.316], [2.152, 5.164, 23.321], [6.35, 8.616, 19.551], [10.529, 10.391, 19.151], [2.151, 1.662, 23.327], [7.407, 8.664, 23.326], [7.724, 10.412, 21.508], [6.251, 3.413, 22.898], [8.145, 1.252, 16.023], [4.879, 10.178, 15.254], [7.726, 6.914, 21.513], [6.258, 10.411, 22.898], [2.474, 10.414, 21.512], [5.001, 10.41, 21.317], [1.125, 5.227, 19.374], [10.251, 6.914, 21.314], [9.176, 3.536, 17.733], [3.594, 8.664, 21.8], [3.587, 1.664, 21.801], [1.104, 1.632, 19.422], [1.662, 3.424, 17.748], [2.477, 6.915, 21.506], [9.078, 5.206, 19.675], [1.001, 3.412, 22.9], [6.316, 5.098, 19.385], [8.843, 8.663, 21.801], [2.158, 8.662, 23.323], [6.635, 7.035, 17.597], [1.389, 5.057, 12.328], [1.48, 3.813, 13.639], [9.425, 10.01, 17.341], [6.297, 1.934, 19.552], [0.968, 4.463, 15.118], [5.254, 3.427, 19.177], [3.861, 8.656, 19.726], [5.384, 2.373, 15.294], [8.577, 6.988, 14.415], [3.953, 10.349, 17.85], [7.067, 5.236, 15.915], [3.891, 7.054, 17.789], [9.451, 10.144, 14.387], [7.238, 7.107, 15.43], [6.898, 10.53, 18.083], [4.129, 1.08, 14.719]]}, "run_times": ["melt and quench of 2 cells with the learned potential PET-MAD, 64 runs (160 atoms): 2,015 to 5,347 s each on 4 vCPUs (AMD EPYC, Intel Xeon).", "r²SCAN relaxation, 128 runs (160 atoms): 120 to 696 s each on 16 vCPUs (AMD EPYC, Intel Xeon).", "HSE06 single point, 4 runs (160 atoms): 704 to 788 s each on 16 vCPUs (AMD EPYC, Intel Xeon)."]}